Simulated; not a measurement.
{"formula": "Ta2MoSe6", "space_group": "C2/m", "property": "electric field gradients and quadrupole couplings", "method": {"name": "r²SCAN+rVV10", "program": "dft", "known_error": "In our tests on 74 crystals, 83 quadrupole couplings of various elements lay typically 10% from the measured ones, and within 25% four times in five, though small ones can be far off."}, "notes": ["The gradients are for atoms at rest. Vzz is the tensor's principal value of largest size. A coupling is the size of eQVzz/h, for the isotope's tabulated quadrupole moment Q (Stone, IAEA, INDC(NDS)-0833, 2021). A site's number counts its element's sites in the structure's order.", "Spin–orbit coupling is left out, which can move the gradients at and beside Ta. In our tests it moved some heavy elements' by next to nothing, and Bi's in Bi₂Se₃ by over half."], "caution": "Some of these results are doubtful; see the notes after them.", "values": {"sites": {"Ta": {"Vzz_1e21_V_per_m2": -16.8, "asymmetry": 0.01, "isotope": "181Ta", "quadrupole_coupling_size_MHz": 1291, "highest_NQR_line_MHz": 277}, "Mo": {"Vzz_1e21_V_per_m2": -10.5, "asymmetry": 0.49, "Vzz_axis": "along a (towards a neighbouring Se)", "isotope": "95Mo", "quadrupole_coupling_size_MHz": 5.58, "highest_NQR_line_MHz": 1.6}, "Se1": {"Vzz_1e21_V_per_m2": 12.5, "asymmetry": 0.41}, "Se2": {"Vzz_1e21_V_per_m2": -5.2, "asymmetry": 0.75}, "Se3": {"Vzz_1e21_V_per_m2": -15.6, "asymmetry": 0.13}}}, "structure": {"cell": {"a": 16.447, "b": 3.451, "c": 7.513, "beta": 111.26}, "sites": [["Ta", "4i", 0.3527, 0, 0.7082], ["Mo", "2a", 0, 0, 0], ["Se", "4i", 0.1681, 0, 0.0647], ["Se", "4i", 0.1734, 0, 0.567], ["Se", "4i", 0.4912, 0, 0.2504]], "relaxed_in": "r²SCAN+rVV10", "starting_structure": "a calculated one from the Alexandria database"}, "ground_state": {"method": "r²SCAN+rVV10", "program": "dft", "energy_above_hull_meV_per_atom": 50, "magnetic_order": "none"}, "notes_on_the_results": {"notes": ["By Löwdin's projections, Mo's d orbitals hold 5.29 electrons, and dxy + dx²−y² − (dxz + dyz)/2 − dz² is −0.43, with z along the axis of Vzz. These counts move charge from anions to cations, so they compare only between sites with like neighbours, and to about 0.03 electron. A positive imbalance makes Vzz more positive, but uneven p orbitals, which aren't counted, often outweigh it.", "At Ta, Se1, Se2 and Se3, a coarser mesh of k-points may change the gradient by up to a quarter, or by 0.04 × 10²¹ V/m² where it is small."]}, "run_times": {"this_property": ["r²SCAN+rVV10 single point with electric field gradients, 2 runs (9 atoms): 20 s (1,080 k-points) and 26 s (2,112 k-points) on 16 vCPUs (AMD EPYC).", "r²SCAN+rVV10 single point (9 atoms, 450 k-points): 19 s on 16 vCPUs (AMD EPYC).", "Together these used 17 vCPU-minutes."]}}